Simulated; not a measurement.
{"title": "The resistivity that dilute C adds to OsSi (CsCl type)", "method": "Plane-wave PAW DFT in our DFT code, at 570 eV with a Fermi–Dirac smearing of 0.1 eV. In a small cell of 64 sites, r²SCAN relaxed each defect from one or more shaken starts with no symmetry, and the lowest end was searched for lower electronic and magnetic states in each functional but LAK, which is run without spin, and only where r²SCAN finds no moment. A moment that gains under 0.01 eV is dropped. That form, and up to two within 0.2 eV of it, were then relaxed with their symmetry held in a large cell of 216 sites at the crystal's own lattice, which chose between them. The resistivity is that of a lone defect in the infinite metal, to all orders in the large cell's self-consistent potential (on 3×3×3 k-points), and is averaged over its equivalent sites and orientations. One at.% is one defect for each 100 of the crystal's atoms. PBEsol, RPBE and LAK take the same structure, scaled to their own volume of the crystal. It's the cold, dilute limit, with no phonons, clusters or Kondo effect, and with no spin–orbit coupling unless that is named.", "our tests": "In our r²SCAN tests on about ten symmetric defects in six good metals, a denser mesh or a smearing of 0.04 eV changed the resistivity by at most 2%, and a cell of half the size by at most 4% (or 5% for one very weak scatterer). On 28 impurities' places, about twice as many fresh starts of the same kinds found nothing lower by more than about 0.01 eV, but other kinds of start often did. The functionals' spread is no bound on the error. Every guest between the sites also had a separate search, which began with it in a host atom's place. That found a lower form for about one in twelve, all in compounds, and their records give that form or tell of it. About half of all the guests between the sites also had a wider search in VASP, which led to a form lower than ours for about 4% of them, so some of the rest probably have one too. Where H, B, C, N, O, F, P, S, Cl or Ar stands for a host atom, it was also searched from farther off that site. That found a lower form or pair at about one site in five, as their records say. Other guests had that search only in a few roomy hosts. About 600 of the searched sites also had a wider search in VASP, which led to a still lower form or pair at about 4% of them, so some of the rest probably have one too.", "lab check": "This method passed its lab check on elemental metals. The main method differed from the measured residual resistivities of 67 solutes and vacancies, in 12 elemental metals, by 30% on average, where our limit for passing is 35%. The 6 vacancies were off by a factor of 1.6 on average (5 too high), and the 12 solutes in cobalt by a factor of 1.6 on average (11 too low). The worst was a magnetic solute, too low by a factor of 4.9 in r²SCAN, but within a quarter in three other functionals. The main method differed from 6 less certain values, among them Ru's only two, by a factor of 2.3 on average. We found no measurement for Rh, Ir or a compound.", "host": {"formula": "OsSi", "structure": "CsCl type", "space group": "Pm-3m (221)", "a, b and c in r²SCAN, Å": [2.936, 2.936, 2.936]}, "defects": [{"defect": "C between the sites", "the added resistivity in the dilute limit, in µΩ·cm per at.%, as a mean over directions": {"r²SCAN": 16.0, "PBEsol": 14.7, "RPBE": 14.0, "LAK": 17.4}, "the methods' range, as % of their mean": 22, "that resistivity from the small cell, in r²SCAN": {"relaxed": 18.7, "relaxed, with spin–orbit coupling": 39.9}, "the relaxed defect, in r²SCAN": {"nearest atoms' distances from it, Å (and those of their sites in the perfect crystal)": ["2 Si at 1.81 (1.47)", "4 Os at 2.14 (2.08)"], "largest move of a host atom, Å": 0.35, "swelling of the crystal at a fixed number of sites, Å³, from the stress": 10.2, "Bader charge, e": -2.07, "host atoms' median Bader charges, e": {"Si": 1.08, "Os": -1.09}}, "search": {"starts": 5, "of which ended in this form": 5}, "doubts": ["Some of these results are doubtful; see the notes after them."], "notes_on_the_results": {"doubts": ["The small cell's value is 17% higher, so the large one's may not have converged.", "Spin–orbit coupling, which these values lack, raises the small cell's by 113%."]}}, {"defect": "C bound to a vacancy on the Si site", "the added resistivity in the dilute limit, in µΩ·cm per at.%, as a mean over directions": {"r²SCAN": 9.26, "PBEsol": 8.51, "RPBE": 8.43, "LAK": 10.4}, "the methods' range, as % of their mean": 22, "that resistivity from the small cell, in r²SCAN": {"relaxed": 9.86, "with the host's atoms left on their sites": 12.0, "relaxed, with spin–orbit coupling": 18.1}, "the relaxed defect, in r²SCAN": {"nearest atoms' distances from it, Å (and those of their sites in the perfect crystal)": ["1 Si at 1.81 (1.45)", "4 Os at 2.10 (2.08)"], "largest move of a host atom, Å": 0.37, "distance from the site's middle, Å": 1.49, "swelling of the crystal at a fixed number of sites, Å³, from the stress": 0.8, "Bader charge, e": -1.48, "host atoms' median Bader charges, e": {"Si": 1.09, "Os": -1.09}}, "search": {"starts": 6, "of which ended in this form": 4, "next lowest ends, in r²SCAN": [{"eV higher, in the small cell": 2.87, "nearest atoms": {"Os": 5, "Si": 1}, "shortest distance, Å": 1.93}]}, "doubts": ["Some of these results are doubtful; see the notes after them."], "notes_on_the_results": {"doubts": ["Spin–orbit coupling, which these values lack, raises the small cell's by 84%."]}}, {"defect": "C bound to a vacancy on the Os site", "the added resistivity in the dilute limit, in µΩ·cm per at.%, as a mean over directions": {"r²SCAN": 19.4, "PBEsol": 18.6, "RPBE": 18.0, "LAK": 19.9}, "the methods' range, as % of their mean": 10, "that resistivity from the small cell, in r²SCAN": {"relaxed": 20.3, "with the host's atoms left on their sites": 24.8, "relaxed, with spin–orbit coupling": 34.4}, "the relaxed defect, in r²SCAN": {"nearest atoms' distances from it, Å (and those of their sites in the perfect crystal)": ["2 Si at 1.78 (1.47)", "1 Os at 2.11 (2.04)", "2 Os at 2.14 (2.08)"], "largest move of a host atom, Å": 0.32, "distance from the site's middle, Å": 2.12, "swelling of the crystal at a fixed number of sites, Å³, from the stress": 4.3, "Bader charge, e": -2.06, "host atoms' median Bader charges, e": {"Si": 1.09, "Os": -1.09}}, "search": {"starts": 6, "of which ended in this form": 3, "next lowest ends, in r²SCAN": [{"eV higher, in the small cell": 0.71, "nearest atoms": {"Si": 3, "Os": 2}, "shortest distance, Å": 1.87}, {"eV higher, in the small cell": 1.12, "nearest atoms": {"Si": 3, "Os": 2}, "shortest distance, Å": 1.84}]}, "doubts": ["Some of these results are doubtful; see the notes after them."], "notes_on_the_results": {"doubts": ["Spin–orbit coupling, which these values lack, raises the small cell's by 69%."]}}], "where it sits": {"about": "Each place's energy over the lowest one's, in eV, with any host atom that it replaces returned to the crystal. Vibrations are left out, and this doesn't say how much dissolves. The energies depend on the host's chemical potentials, and are given at the two outer bounds, where one of its own point defects costs nothing. A compound that forms a second phase first can stop an eV or more short of either. A functional is left out if those defects lack it, or if in it they would form by themselves. A place that is lowest at both bounds is lowest at any composition, and otherwise these don't settle it. The host's own defects that set the bounds are from separate runs, with a smearing of 0.03 eV. From the small cell to the large one, the difference between the host's two chemical potentials moves in r²SCAN by about 0.9 eV at the bound that is rich in Os and 0.4 eV at the bound that is rich in Si, so these energies may not have converged.", "at the bound that is rich in Os": {"bound to a vacancy on the Si site": {"r²SCAN": 0.0, "PBEsol": 0.0, "RPBE": 0.0}}, "at the bound that is rich in Si": {"bound to a vacancy on the Os site": {"r²SCAN": 0.0, "PBEsol": 0.0, "RPBE": 0.0}}, "halfway between those": {"between the sites": {"r²SCAN": 0.54, "PBEsol": 0.25, "RPBE": 0.28}, "bound to a vacancy on the Si site": {"r²SCAN": 0.0, "PBEsol": 0.0, "RPBE": 0.0}, "bound to a vacancy on the Os site": {"r²SCAN": 0.11, "PBEsol": 0.28, "RPBE": 0.1}}}, "series": ["The resistivity of C between the sites in conductors for wiring", "The resistivity of foreign atoms between the sites of OsSi (CsCl type)", "The resistivity of C in place of an atom in conductors for wiring", "The resistivity of foreign atoms on the Si site of OsSi (CsCl type)", "The resistivity of foreign atoms on the Os site of OsSi (CsCl type)"], "structures, in r²SCAN": {"crystal": {"primitive vectors, Å": [[2.936, 0.0, 0.0], [0.0, 2.936, 0.0], [0.0, 0.0, 2.936]], "atoms, Å": ["Si 0 0 0", "Os 1.468 1.468 1.468"], "supercell, in primitive vectors": [[3, 3, 3], [-3, 3, -3], [-3, 3, 3]]}, "C between the sites": {"place in the crystal, Å": [0.0, 0.0, 1.468], "nearest atoms, from there": ["C 0 0 0", "Si 0 0 1.813", "Si 0 0 -1.813", "Os -1.512 -1.512 0", "Os 1.512 1.512 0", "Os 1.512 -1.512 0", "Os -1.512 1.512 0", "Si 2.968 0 1.498", "Si 2.968 0 -1.498", "Si -2.968 0 1.498", "Si 0 2.968 -1.498", "Si 0 2.968 1.498", "Si 0 -2.968 -1.498", "Si 0 -2.968 1.498", "Si -2.968 0 -1.498", "Os 1.479 1.479 2.947", "Os 1.479 1.479 -2.947", "Os -1.479 -1.479 2.947", "Os -1.479 1.479 2.947", "Os 1.479 -1.479 2.947", "Os 1.479 -1.479 -2.947", "Os -1.479 -1.479 -2.947", "Os -1.479 1.479 -2.947"]}, "C bound to a vacancy on the Si site": {"place in the crystal, Å": [0.0, 0.0, 0.0], "nearest atoms, from there": ["C 0 1.491 0", "Os 1.486 1.434 -1.486", "Os 1.486 1.434 1.486", "Os -1.486 1.434 -1.486", "Os -1.486 1.434 1.486", "Os -1.495 -1.52 1.495", "Os 1.495 -1.52 1.495", "Os 1.495 -1.52 -1.495", "Os -1.495 -1.52 -1.495", "Si 0 -2.852 0", "Si 0 -0.068 2.878", "Si 0 -0.068 -2.878", "Si 2.878 -0.068 0", "Si -2.878 -0.068 0", "Si 0 3.305 0", "Si 2.923 -0.012 2.923", "Si 2.923 -0.012 -2.923", "Si -2.923 -0.012 2.923", "Si -2.923 -0.012 -2.923", "Si 2.929 -2.947 0", "Si -2.929 -2.947 0", "Si 0 -2.947 2.929", "Si 0 -2.947 -2.929", "Si 0 2.94 -2.95", "Si 2.95 2.94 0", "Si -2.95 2.94 0", "Si 0 2.94 2.95"]}, "C bound to a vacancy on the Os site": {"place in the crystal, Å": [1.468, 1.468, 1.468], "nearest atoms, from there": ["C 1.496 1.496 0", "Si -1.366 -1.366 1.374", "Si -1.366 -1.366 -1.374", "Si 1.413 -1.434 1.433", "Si 1.413 -1.434 -1.433", "Si -1.434 1.413 -1.433", "Si -1.434 1.413 1.433", "Si 1.396 1.396 -1.776", "Si 1.396 1.396 1.776", "Os 0.014 -2.899 0", "Os -2.899 0.014 0", "Os -0.033 -0.033 2.962", "Os -0.033 -0.033 -2.962", "Os 2.991 -0.029 0", "Os -0.029 2.991 0", "Os -2.93 -2.93 0", "Os -2.947 0.001 2.945", "Os 0.001 -2.947 2.945", "Os 0.001 -2.947 -2.945", "Os -2.947 0.001 -2.945", "Os 2.949 -2.947 0", "Os -2.947 2.949 0", "Os -0.005 2.945 -2.955", "Os 2.945 -0.005 2.955", "Os 2.945 -0.005 -2.955", "Os -0.005 2.945 2.955", "Os 2.988 2.988 0"]}}, "run_times": ["r²SCAN relaxation of the perfect crystal in our DFT code (2 atoms): 9 s on 8 vCPUs (AMD EPYC).", "r²SCAN relaxations from several starts, without symmetry, in our DFT code, 3 runs (64 to 65 atoms): 868 to 1,545 s each on 16 vCPUs (AMD EPYC 9R45, Intel Xeon 6975P-C).", "r²SCAN search for lower electronic states in our DFT code, 3 runs (64 to 65 atoms): 543 to 987 s each on 16 vCPUs (AMD EPYC 9755, Intel Xeon, Intel Xeon 6975P-C).", "PBEsol stresses of the perfect crystal, for its volume, in our DFT code (2 atoms): 15 s on 8 vCPUs (AMD EPYC).", "PBEsol search for lower electronic states in our DFT code, 3 runs (64 to 65 atoms): 233 to 262 s each on 16 vCPUs (AMD EPYC, Intel Xeon 6975P-C).", "RPBE stresses of the perfect crystal, for its volume, in our DFT code (2 atoms): 14 s on 8 vCPUs (AMD EPYC).", "RPBE search for lower electronic states in our DFT code, 3 runs (64 to 65 atoms): 183 to 876 s each on 16 vCPUs (Intel Xeon, Intel Xeon 6975P-C).", "r²SCAN relaxation in our DFT code, 3 runs (216 to 217 atoms): 147 to 796 s each on 16 vCPUs (AMD EPYC, Intel Xeon, Intel Xeon 6975P-C).", "r²SCAN residual resistivity in our DFT code, 8 runs (64 to 217 atoms): 76 to 1,017 s each on 16 vCPUs (AMD EPYC, AMD EPYC 9755, AMD EPYC 9R45, Intel Xeon).", "PBEsol residual resistivity in our DFT code, 3 runs (216 to 217 atoms): 327 to 699 s each on 16 vCPUs (Intel Xeon).", "RPBE residual resistivity in our DFT code, 3 runs (216 to 217 atoms): 173 to 816 s each on 16 vCPUs (AMD EPYC, Intel Xeon, Intel Xeon Platinum 8488C).", "LAK stresses of the perfect crystal, for its volume, in our DFT code (2 atoms): 14 s on 8 vCPUs (AMD EPYC).", "LAK residual resistivity in our DFT code, 3 runs (216 to 217 atoms): 201 to 673 s each on 16 vCPUs (AMD EPYC, Intel Xeon, Intel Xeon 6975P-C).", "r²SCAN+SOC residual resistivity in our DFT code, 3 runs (64 to 65 atoms): 452 to 1,236 s each on 16 vCPUs (AMD EPYC 9755, Intel Xeon).", "r²SCAN single point on the perfect supercell in our DFT code, 2 runs (64 to 216 atoms): 14 to 44 s each on 16 vCPUs (AMD EPYC, Intel Xeon 6975P-C).", "PBEsol single point on the perfect supercell in our DFT code (216 atoms): 27 s on 16 vCPUs (AMD EPYC).", "RPBE single point on the perfect supercell in our DFT code (216 atoms): 22 s on 16 vCPUs (AMD EPYC 9R45).", "r²SCAN stresses of the perfect crystal, for its volume, in our DFT code (2 atoms): 15 s on 8 vCPUs (AMD EPYC)."]}